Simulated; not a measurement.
{"what": "The passage of one Si atom through hexagonal bilayer SiO₂ with no defect.", "series": ["Non-metal atoms through hexagonal bilayer SiO₂ with no defect (the atom changes)", "Si atoms through openings in hexagonal bilayer SiO₂ (the opening changes)", "Si atoms through sheets with no defect (the sheet changes)"], "method": "Plane-wave PAW DFT in VASP 6.6.1, with Gaussian smearing of 0.01 eV, and a correction of the energy for the cell's dipole. Structures, and every value that names no other method, are from r²SCAN+rVV10 on Γ alone, at its own lattice constant. Structures, paths and vibrations are on quicker settings (450 eV, coarser grids and softer datasets), and the values under energies are single points at 500 eV. At each minimum and top the next lower total moment was tried too. So was the next higher, if the free guest and the empty sheet have that much, if moments were opposed, or if the gap for turning a spin was under 1.2 eV. Where a low-lying state had two or more unpaired electrons on separate atoms, one start with those opposed was tried as well. The values of HSE06+D3(BJ), rev-vdW-DF2, RPBE+D3(0) are single points at those structures, from r²SCAN+rVV10's lowest spin state and any of another total within 0.4 eV, and not their own minima or saddles. D3 is added by the library dftd3, with no three-body term. The periodic cell is neutral, with one guest, and the sheet free-standing, with no substrate or field. Spin is collinear, with no spin–orbit coupling. Energies are static, with no zero-point or thermal terms, except where they say so.", "search": "The learned potential PET-MAD-S 1.6 proposed the structures: it dropped the atom on up to ten spots of each face (or of one, where they're alike) and put it at 16 random places in the sheet, all within 3.2 Å of the cell's middle, and relaxed 2 ways through, of which 2 had their minima relaxed in DFT. The minima and tops given here were then relaxed in r²SCAN+rVV10, with every atom free and the cell fixed, by our own optimiser. A hop's images were roughly relaxed across it, each with a spring to its proposed place, and its saddle was then converged with no spring. A saddle's order was tested only in the guest's own vibrations. The atom was also dropped on any of the usual sites that those lacked in r²SCAN+rVV10 itself, and straight over the potential's best landing if that lay within the sheet and no other drop had reached it. The potential disfavours an unbonded atom, so DFT also followed the way straight through the widest channel. The path is the lowest over all those hops, which may be joined through copies by symmetry. Hops that looked far lower than the highest weren't climbed. No path was tried on which the atom stays behind in place of one of the sheet's, or carries one away, so a lower route may exist.", "lab_check": "This kind missed its only measured barrier: r²SCAN+rVV10 gives 4.2 eV for H through flat graphene, four times the 1.0 eV that one lab infers for it (Sun et al., arXiv:1912.09220), perhaps of another process. H's binding to graphene is within 3% of a value inferred from its lifetime on graphite, and Si's bond in graphene's vacancy within 4% of its imaged length. Six of seven observed sites or moments are right. The exception is H on h-BN, which is seen on B in a thin film, and here rests unbonded. Nothing is checked for the chalcogenides, or for a barrier at a defect.", "known_errors": "The search can miss a lower path or minimum. Two random cases that were searched again, harder and from another seed, gave the same within 1 meV, which is too few to say how often. The cell's size is still untested for atoms. The other functionals are at the main one's lattice constant, so part of their spread is strain. In graphene and h-BN, RPBE gains about 0.8 eV for each Å by which the sheet's bonds lengthen in all, which can be most of a low barrier, and rev-vdW-DF2 a third of that. ", "definitions": "A minimum counts if the guest has pulled none of the sheet's atoms from its place, or else only where no other was found. A landing is the lowest such one that an atom dropped from that side relaxed into, which can lie within the sheet, or any lower one on the paths at over 2.6 Å from the middle on that side, if the way from there has the same top. A barrier is the path's top over that landing, so it leaves out the energy to get away again afterwards. The binding energy is the free atom's and the empty sheet's, less that of the deepest minimum that counts, which needn't lie on the path. A height is over the sheet's middle plane, as that lies about the atom.", "empty_sheet": {"cell": "Si28O56", "lattice_constant_A": 5.261, "faces_are_alike": true, "widest_straight_channel_radius_to_the_nuclei_A": 2.61, "cell_moment_muB": 0, "gap_between_the_cells_levels_at_Γ_eV": {"r²SCAN+rVV10": 6.09, "HSE06+D3(BJ)": 7.34}}, "free_atom_moment_muB": {"r²SCAN+rVV10": 2.0, "HSE06+D3(BJ)": 2.0, "rev-vdW-DF2": 2.0, "RPBE+D3(0)": 2.0}, "outcome": "In r²SCAN+rVV10 the top lies 0.6 eV over the free atom, so a landed atom leaves the sheet more easily than it passes, unless leaving has as high a barrier, which wasn't calculated. The guest is one of the sheet's own elements, so it can fill an empty site, or change places with one of the sheet's atoms. Only its own passage was searched, and such an exchange may be far easier, so no rate is given.", "energies": {"barrier_from_above_eV": {"r²SCAN+rVV10": 0.91, "HSE06+D3(BJ)": 0.91, "rev-vdW-DF2": 0.81, "RPBE+D3(0)": 1.09}, "binding_energy_eV": {"r²SCAN+rVV10": 0.32, "HSE06+D3(BJ)": 0.37, "rev-vdW-DF2": 0.36, "RPBE+D3(0)": 0.25}, "top_over_the_free_atom_eV": {"r²SCAN+rVV10": 0.59, "HSE06+D3(BJ)": 0.54, "rev-vdW-DF2": 0.46, "RPBE+D3(0)": 0.83}}, "agreement": {"barrier_from_above": "The 4 functionals span 0.28 eV (31% of r²SCAN+rVV10's value), and agree on the sign.", "binding_energy": "The 4 functionals span 0.12 eV (38% of r²SCAN+rVV10's value), and agree on the sign.", "top_over_the_free_atom": "The 4 functionals span 0.37 eV (63% of r²SCAN+rVV10's value), and agree on the sign."}, "the_guest's_vibrations_per_cm": {"about": "Harmonic, and negative where imaginary. The sheet is held still, so the top's lowest, which is taken as the one along the path, can be real. Those under about 100, or 200 for H, are within the noise.", "at_the_landing_from_above": [22, 77, 123], "at_the_top": [-45, 215, 240]}, "what_zero_point_energy_would_add_to_the_barrier_eV": 0.01, "landing_from_above": {"height_A": 4.52, "nearest_neighbours_A": {"O": [2.33]}, "moment_in_the_guest's_paw_sphere_muB": 0.55, "guest_bader_charge_e": 0.02, "largest_move_of_a_sheet_atom_A": 0.11, "cell_moment_muB": {"r²SCAN+rVV10": 2.0, "HSE06+D3(BJ)": 2.0, "rev-vdW-DF2": 2.0, "RPBE+D3(0)": 2.0}, "gap_between_the_cells_levels_at_Γ_eV": {"r²SCAN+rVV10": 1.67, "HSE06+D3(BJ)": 2.3}}, "top_of_the_path": {"height_A": 1.97, "nearest_neighbours_A": {"O": [2.2]}, "moment_in_the_guest's_paw_sphere_muB": 0.54, "guest_bader_charge_e": 0.12, "largest_move_of_a_sheet_atom_A": 0.27, "cell_moment_muB": {"r²SCAN+rVV10": 2.0, "HSE06+D3(BJ)": 2.0, "rev-vdW-DF2": 2.0, "RPBE+D3(0)": 2.0}, "gap_between_the_cells_levels_at_Γ_eV": {"r²SCAN+rVV10": 1.66, "HSE06+D3(BJ)": 2.33}, "energy_of_deforming_the_sheet_alone_eV": 0.51}, "held_in_the_widest_channel": {"about": "In r²SCAN+rVV10 on the quicker settings, with the atom held at the height at which that is narrowest, and all else roughly relaxed on a spring. It needn't be a minimum or a saddle.", "over_the_free_atom_eV": 0.61}, "path": {"about": "From above to below, in r²SCAN+rVV10 on the quicker settings. Energies count from the landing from above, and the images' include the smearing's entropy. Images are only roughly relaxed, on springs, and can lie a few per cent over a saddle. Of two humps in a hop that mirror each other only one was climbed.", "steps": [{"minimum_eV": 0.0, "height_A": 4.52, "nearest_neighbours_A": {"O": [2.33]}}, {"hop": "climbed", "top_eV": 0.92, "images_height_A": [4.52, 4.43, 4.3, 4.2, 4.02, 3.46, 2.88, 2.3, 1.97, 1.15, 0.58, 0.0, -0.57, -1.15, -1.73, -2.3, -2.88, -3.46, -4.06, -4.2, -4.3, -4.43, -4.52], "images_eV": [0.0, 0.02, 0.07, 0.14, 0.28, 0.46, 0.69, 0.8, 0.92, 0.85, 0.55, 0.33, 0.55, 0.83, 0.94, 0.8, 0.69, 0.47, 0.27, 0.14, 0.07, 0.02, 0.0], "images_cell_moment_muB": [2.0, 2.0, 2.0, 2.0, 2.0, 2.0, 0.0, 0.0, 2.0, 2.0, 2.0, 2.0, 2.0, 2.0, 2.0, 0.0, 0.0, 2.0, 2.0, 2.0, 2.0, 2.0, 2.0], "its_dips_relaxed": [{"minimum_eV": 0.33, "height_A": 0.0, "nearest_neighbours_A": {"O": [2.91, 2.91, 3.13, 3.13, 3.13, 3.13], "Si": [3.41, 3.41, 3.41, 3.41, 3.46, 3.46]}}]}, {"minimum_eV": 0.0, "height_A": -4.52, "nearest_neighbours_A": {"O": [2.33]}}]}, "structures": {"about": "Cartesian positions in Å, from r²SCAN+rVV10, of the guest and then of 24 of the sheet's atoms about its way.", "cell": [[13.154, 4.557, 0.0], [-10.523, 9.113, 0.0], [0.0, 0.0, 18.0]], "empty": ["O 1.33 2.30 2.15", "O 1.30 2.26 -2.15", "O 2.61 0.00 2.15", "O 2.65 0.00 -2.15", "O -1.30 2.26 2.15", "O -1.33 2.30 -2.15", "Si -2.63 -1.52 1.61", "O -2.63 -1.52 0.00", "Si -2.63 -1.52 -1.61", "Si 0.00 -3.04 1.61", "O 0.00 -3.04 0.00", "Si 0.00 -3.04 -1.61", "O -1.30 -2.26 2.15", "O -1.33 -2.30 -2.15", "Si -2.63 1.52 1.61", "O -2.63 1.52 0.00", "Si -2.63 1.52 -1.61", "O -2.65 0.00 2.15", "O -2.61 0.00 -2.15", "Si 2.63 -1.52 1.61", "O 2.63 -1.52 0.00", "Si 2.63 -1.52 -1.61", "O 1.33 -2.30 2.15", "O 1.30 -2.26 -2.15"], "landing_from_above": ["Si -1.14 -2.01 4.52", "O 1.36 2.36 2.15", "O 1.33 2.31 -2.15", "O 2.53 0.00 2.15", "O 2.60 0.00 -2.15", "O -1.27 2.19 2.15", "O -1.30 2.25 -2.15", "Si -2.65 -1.51 1.61", "O -2.59 -1.55 0.01", "Si -2.62 -1.52 -1.61", "Si 0.01 -3.05 1.61", "O -0.05 -3.01 0.01", "Si -0.01 -3.03 -1.61", "O -1.26 -2.18 2.19", "O -1.30 -2.25 -2.17", "Si -2.63 1.53 1.61", "O -2.63 1.54 0.00", "Si -2.63 1.53 -1.61", "O -2.75 0.00 2.12", "O -2.66 0.00 -2.13", "Si 2.64 -1.51 1.61", "O 2.65 -1.51 0.00", "Si 2.64 -1.51 -1.61", "O 1.38 -2.37 2.12", "O 1.33 -2.31 -2.13"], "top_of_the_path": ["Si -0.09 -0.15 1.96", "O 1.29 2.22 2.14", "O 1.32 2.28 -2.12", "O 2.76 -0.01 2.17", "O 2.62 0.00 -2.13", "O -1.40 2.38 2.17", "O -1.31 2.26 -2.13", "Si -2.68 -1.50 1.59", "O -2.66 -1.55 -0.01", "Si -2.64 -1.52 -1.63", "Si 0.05 -3.04 1.58", "O 0.00 -3.06 -0.02", "Si 0.00 -3.03 -1.63", "O -1.19 -2.05 2.10", "O -1.30 -2.25 -2.15", "Si -2.67 1.52 1.62", "O -2.67 1.52 0.01", "Si -2.64 1.52 -1.60", "O -2.92 -0.01 2.15", "O -2.66 0.00 -2.14", "Si 2.67 -1.53 1.62", "O 2.66 -1.54 0.01", "Si 2.64 -1.52 -1.60", "O 1.47 -2.53 2.15", "O 1.33 -2.29 -2.15"]}, "run_times": ["r²SCAN+rVV10 relaxations of the perfect sheet's unit in VASP, at eight lattice constants (12 atoms): 2,775 s on 8 vCPUs (AMD EPYC).", "r²SCAN+rVV10 relaxation in VASP, with any trials of other spin states, 11 runs (84 to 85 atoms): 562 to 12,878 s each on 16 vCPUs (AMD EPYC, Intel Xeon).", "a search for resting places and paths, by the learned potential PET-MAD-S 1.6 (85 atoms): 624 s on 8 vCPUs (AMD EPYC).", "r²SCAN+rVV10 relaxation of one image across its path, in VASP, 83 runs (85 atoms): 894 to 8,217 s each on 16 vCPUs (AMD EPYC, Intel Xeon).", "r²SCAN+rVV10 search for the lowest crossing of two spin states, in VASP, 15 runs (85 atoms): 4,375 to 18,583 s each on 16 vCPUs (AMD EPYC, Intel Xeon).", "r²SCAN+rVV10 search for a saddle in VASP, with the guest's vibrations and any trials of other spin states there, 5 runs (85 atoms): 5,922 to 16,638 s each on 16 vCPUs (AMD EPYC, Intel Xeon).", "r²SCAN+rVV10 search for a saddle in VASP, which didn't settle, 2 runs (85 atoms): 5,622 to 6,133 s each on 16 vCPUs (AMD EPYC).", "single points in VASP, with any trials of other spin states, by r²SCAN+rVV10, rev-vdW-DF2, RPBE+D3(0), 3 runs (84 to 85 atoms): 644 to 3,084 s each on 16 vCPUs (AMD EPYC, Intel Xeon).", "single points in VASP, with any trials of other spin states, by r²SCAN+rVV10, HSE06+D3(BJ), 3 runs (84 to 85 atoms): 429 to 5,915 s each on 32 vCPUs (AMD EPYC, Intel Xeon).", "single points in VASP, with any trials of other spin states, by r²SCAN+rVV10 (84 atoms): 304 s on 16 vCPUs (Intel Xeon).", "the guest's vibrations by finite differences, in r²SCAN+rVV10, in VASP (85 atoms): 1,003 s on 16 vCPUs (Intel Xeon).", "single points in VASP, with any trials of other spin states, by r²SCAN+rVV10, rev-vdW-DF2, RPBE+D3(0) (1 atoms): 552 s on 8 vCPUs (AMD EPYC).", "single points in VASP, with any trials of other spin states, by r²SCAN+rVV10, HSE06+D3(BJ) (1 atoms): 354 s on 8 vCPUs (AMD EPYC).", "single points in VASP, with any trials of other spin states, by r²SCAN+rVV10 (1 atoms): 328 s on 8 vCPUs (AMD EPYC)."]}